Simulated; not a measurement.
{"formula": "CrPd14Au", "space_group": "P4/mmm", "property": "plasma frequency and Fermi velocity", "method": {"name": "r²SCAN", "program": "The DFT code and BoltzTraP2 26.3.1", "known_error": "In our tests on 28 metals, its plasma frequencies missed the measured ones by 13% in the median and were mostly too high, most of all in the magnets Fe and FeSn, at 1.7 and 2.6 times the measured."}, "notes": ["The sums over the Fermi surface are at 300 K, without spin–orbit coupling. The plasma frequency is Drude's, unscreened. All electrons are taken to have one mean free path λ, which isn't calculated. Correlations that make electrons heavier are left out.", "These are the figures of the magnetic order that is given, and can change much with that order.", "The remaining notes are on the crystal's structure and ground state.", "r²SCAN puts the magnetic metals Cr, Fe and Co too low in energy beside many of their compounds, so one that has been made can seem unstable, most of all where that element is among its competing phases.", "r²SCAN can give a metal moments that are too large, or that the real one lacks, and can choose the wrong order."], "caution": "Some of these results are doubtful; see the notes after them.", "structure": {"cell": {"a": 5.557, "c": 7.796}, "sites": [["Cr", "1a", 0, 0, 0], ["Pd", "1b", 0, 0, 0.5], ["Pd", "1d", 0.5, 0.5, 0.5], ["Pd", "2e", 0, 0.5, 0.5], ["Pd", "2f", 0, 0.5, 0], ["Pd", "8r", 0.2468, 0.2468, 0.2493], ["Au", "1c", 0.5, 0.5, 0]], "relaxed_in": "r²SCAN", "starting_structure": "a calculated one from the Alexandria database"}, "values": {"plasma_frequency_eV": 4.75, "rms_fermi_velocity_1e5_m_per_s": 2.97, "resistivity_times_mean_free_path_1e-16_ohm_m2": 8.23, "lowest_plasma_frequency_eV": 4.36, "highest_plasma_frequency_eV": 4.94, "resistivity_times_mean_free_path_along_best_axis_1e-16_ohm_m2": 7.89, "resistivity_times_mean_free_path_along_worst_axis_1e-16_ohm_m2": 9.03, "spin_polarisation_of_current_percent": 3}, "ground_state": {"method": "r²SCAN", "program": "dft", "energy_above_hull_meV_per_atom": 7, "magnetic_order": "ferrimagnetic"}, "notes_on_the_results": {"notes": ["The plasma frequency is 4.94 eV in the ab plane and 4.36 along c, with a root mean square of 4.75.", "The resistivity times λ is 7.89 × 10⁻¹⁶ Ω m² in the ab plane and 9.03 along c, with a harmonic mean of 8.23.", "The mean plasma frequency is 3.42 eV for the majority spin and 3.30 eV for the minority spin, which add in squares. In these sums the two spins have 1.18 and 0.30 states per eV and atom, with root-mean-square velocities of 2.39 and 4.60 × 10⁵ m/s. With one relaxation time, the current's spin polarisation is 3%, in favour of the majority spin.", "A check of the slopes at some points suggests that the interpolation makes the plasma frequency about 4% too low."]}, "run_times": {"this_property": ["r²SCAN single point with band energies, 80 runs (16 atoms, 1,152 k-points, spin-polarised): from 41 s (bands at 247 k-points) to 4.7 min (bands at 244 k-points) on 16 vCPUs, summing to 2.8 h.", "BoltzTraP2, band interpolation and Boltzmann transport, 5 runs (16 atoms, 43 bands): from 15 s (40 irreducible k-points) to 69 s (1,404 irreducible k-points) on 4 vCPUs (Intel Xeon), summing to 3.0 min.", "BoltzTraP2, band interpolation and Boltzmann transport, 2 runs (16 atoms, 43 bands): 1.9 min (3,672 irreducible k-points) and 13 min (10,115 irreducible k-points) on 32 vCPUs (AMD EPYC).", "Together these used 53 vCPU-hours."]}}